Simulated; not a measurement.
{"formula": "Cs3Pb2CuF9", "space_group": "C2/m", "property": "altermagnetism and spin splitting", "method": {"name": "r²SCAN+U (U = 3 eV on Cu)", "program": "dft", "known_error": "Its classing of a given order agreed with a second analysis for all 137 antiferromagnets in our tests, so it is as sure as the calculated order and structure."}, "notes": ["The values leave out spin–orbit coupling.", "The remaining notes are on the crystal's structure and ground state.", "In our tests on five chlorides and bromides, the gap in r²SCAN with a U was up to 1.5 eV too narrow. We have tested no fluoride, whose gap may be several eV too narrow.", "r²SCAN+U can choose the wrong magnetic order, or give one to a crystal that really has none.", "Where Cu is beyond divalent, the gap and the moments can be false: r²SCAN with a U gave both to LaCuO₃, whose films are paramagnetic metals (Wang et al., arXiv:2504.07369, 2025).", "With a U, an order of the d orbitals can distort a crystal far more than it really does."], "structure": {"cell": {"a": 11.435, "b": 6.433, "c": 8.019, "beta": 93.18}, "sites": [["Cs", "2a", 0, 0, 0], ["Cs", "4i", 0.3309, 0, 0.6608], ["Pb", "4i", 0.3371, 0, 0.1854], ["Cu", "2c", 0, 0, 0.5], ["F", "2b", 0, 0.5, 0], ["F", "4e", 0.25, 0.25, 0], ["F", "4i", 0.1631, 0, 0.3284], ["F", "8j", 0.0752, 0.2118, 0.6388]], "relaxed_in": "r²SCAN+U (U = 3 eV on Cu)", "starting_structure": "a calculated one from the Alexandria database"}, "values": {"is_altermagnet": false, "largest_spin_moment_within_a_sphere_μB": 0.79}, "ground_state": {"method": "r²SCAN+U", "program": "dft", "energy_above_hull_meV_per_atom": 14, "magnetic_order": "antiferromagnetic"}, "notes_on_the_results": {"notes": ["In the calculated order, spins are opposed in all of the Cu–Cu pairs at 6.43 Å and in half at 6.56 Å. The real crystal's pattern can be another.", "It isn't an altermagnet, since a translation takes one spin's atoms to the other's, which makes the two spins' bands the same at every k-point. None of the orders that were searched is one.", "The remaining notes are on the crystal's structure and ground state.", "The crystal's relaxation began in space group P-3m1 with 15 atoms in the primitive cell, and didn't keep that symmetry."]}}